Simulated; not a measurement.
{"molecule": "PdOCl", "what": "The cross section and rate for the ionisation of chlorooxopalladium by electrons, with its polarisability, in the gas", "formula": "ClOPd", "about": "Each species is calculated as one molecule in vacuum, in its lowest form found. Molecules are chosen to fill series, and some have never been made.", "series": ["The ions of MOCl, in the gas", "The ions of Pd(O)X, in the gas"], "method": {"structure": "The lowest form found of the neutral, a quartet, from starts that the learned potential OrbMol-v2 proposed. It was relaxed in ωB97X-D3(BJ), in PySCF.", "cross_section": "The binary-encounter-Bethe (BEB) model of Kim and Rudd (Phys. Rev. A 50, 3954), a formula with no fitted constant, on the binding and kinetic energies of Hartree–Fock orbitals from PySCF 2.15.1. Those are in def2-TZVP. The level with the largest share (94%) of the orbital that ωB97X-D3(BJ)'s ion lacks is moved to ωB97M-V's vertical ionisation energy, as is any that lies above that, and the others keep Hartree–Fock's energies, which are often too deep. The rates depend strongly on those levels, so they're rougher than the peak. It's the total over all the ions that a collision gives, but leaves out excitation followed by autoionisation. Orbitals of like energies are listed together. Atoms beyond Ne have that basis uncontracted, and SBKJC core potentials, after Huo and Kim (Chem. Phys. Lett. 319, 576). Ionisation from those cores is left out.", "on_G₀W₀'s_levels": "The same sum, on ωB97X-D3(BJ)'s orbitals in that basis, with their binding energies from PySCF's G₀W₀ (density-fitted, by analytic continuation), and with no level moved. Each estimates a band of the photoelectron spectrum, without spin–orbit coupling, though beyond about 20 eV a real band often breaks up into satellites. Levels that DFT puts deeper than 40 eV only keep DFT's energies, and are marked so. A level's make-up is Löwdin's, in the free atoms' orbitals. Each spin has levels of its own, which only roughly stand for the ion's multiplets.", "dipole_and_polarisability": "ωB97M-V without its VV10 term, in PySCF, with all electrons in x2c-TZVPPall and diffuse functions. The polarisability is the electronic part alone, from the dipole in small static fields."}, "checks_against_measurements": ["On 1 measured peak cross section of a transition metal's compound, BEB on Hartree–Fock's levels is off by 0.30 Å² (2.0%), but that is too few to judge. BEB on G₀W₀'s levels is off by 9.7%.", "The rates, and the cross sections away from the peak, aren't checked.", "On 23 measured first photoelectron bands of transition metals' compounds (mostly closed shells), G₀W₀ is off by a mean of 0.25 eV (2.6%) and at most 0.7 eV, which passes the limit of 5% that was set beforehand. Their deeper levels aren't checked.", "On 16 measured polarisabilities (of hydrides, halides, three metallocenes and OsO4), ωB97M-V is off by a mean of 0.31 Å³ (3.6%), which passes the limit of 6% that was set beforehand, as do its trends. It had no case like this one, so this counts as unchecked."], "doubts": ["Some of these results are doubtful; see the notes after them."], "vertical_ionisation_energy_eV": {"ωB97M-V": 10.65, "PBE0-D3(BJ)": 10.65, "r²SCAN-D4": 10.63, "B2GP-PLYP-D3(BJ)": 10.85, "CCSD(T)": 10.76}, "Hartree–Fock_orbitals_[binding_eV,kinetic_eV,electrons]": [[10.7, 28.3, 2], [10.9, 29.6, 2, "moved to the ionisation energy"], [11.3, 35.0, 1], [12.3, 28.6, 1], [13.6, 84.6, 2], [14.2, 65.5, 3], [14.9, 85.0, 2], [15.4, 84.9, 2], [17.7, 65.2, 1], [21.0, 71.9, 1], [21.7, 69.9, 2], [27.6, 15.8, 2], [32.9, 78.7, 1], [40.8, 88.6, 1], [69.7, 70.3, 3], [72.1, 70.3, 2], [74.3, 70.9, 1], [109.4, 44.7, 1], [112.0, 44.8, 1], [564.2, 794.6, 2]], "BEB_cross_section_Å²": {"12 eV": 0.357, "15 eV": 1.42, "20 eV": 3.44, "30 eV": 6.21, "50 eV": 8.59, "70 eV": 9.2, "100 eV": 9.13, "200 eV": 7.57, "500 eV": 4.65, "1000 eV": 2.87}, "its_peak": {"eV": 81, "Å²": 9.25}, "BEB_rate_coefficient_for_Maxwellian_electrons_m³_per_s": {"kT = 2 eV": {"value": 2.1e-16, "with_the_methods'_highest_and_lowest_ionisation_energies": [1.9e-16, 2.1e-16]}, "kT = 3 eV": {"value": 1.8e-15, "with_the_methods'_highest_and_lowest_ionisation_energies": [1.7e-15, 1.8e-15]}, "kT = 5 eV": {"value": 1.2e-14, "with_the_methods'_highest_and_lowest_ionisation_energies": [1.2e-14, 1.2e-14]}, "kT = 10 eV": {"value": 6.3e-14, "with_the_methods'_highest_and_lowest_ionisation_energies": [6.2e-14, 6.3e-14]}}, "on_G₀W₀'s_levels": {"G₀W₀_levels_[binding_eV,kinetic_eV,electrons,make-up]": [[10.9, 39.9, 2, "82% Cl 3p"], [11.0, 28.0, 2, "84% Cl 3p"], [11.1, 49.3, 1, "33% Cl 3p, 33% Pd 4d"], [11.9, 36.6, 1, "72% Cl 3p, 24% O 2p"], [12.2, 84.7, 2, "100% Pd 4d"], [12.7, 47.9, 1, "52% Cl 3p, 34% O 2p"], [13.0, 71.7, 2, "43% O 2p, 39% Pd 4d"], [13.4, 85.1, 2, "100% Pd 4d"], [13.7, 62.9, 2, "64% Pd 4d, 26% O 2p"], [15.0, 62.5, 1, "44% O 2p, 30% Pd 4d"], [16.1, 69.1, 2, "51% O 2p, 47% Pd 4d"], [16.8, 71.7, 1, "46% O 2p, 39% Pd 4d"], [24.0, 16.3, 2, "92% Cl 3s"], [28.2, 80.1, 1, "87% O 2s"], [31.5, 85.5, 1, "90% O 2s"], [63.3, 71.1, 5, "100% Pd 4p", "DFT's"], [65.5, 71.1, 1, "99% Pd 4p", "DFT's"], [99.0, 45.5, 2, "99% Pd 4s", "DFT's"], [525.8, 794.0, 2, "100% O 1s", "DFT's"]], "BEB_cross_section_Å²": {"12 eV": 0.262, "15 eV": 1.52, "20 eV": 3.83, "30 eV": 6.96, "50 eV": 9.6, "70 eV": 10.3, "100 eV": 10.2, "200 eV": 8.46, "500 eV": 5.17, "1000 eV": 3.19}, "its_peak": {"eV": 81, "Å²": 10.3}, "BEB_rate_coefficient_for_Maxwellian_electrons_m³_per_s": {"kT = 2 eV": 2.1e-16, "kT = 3 eV": 1.9e-15, "kT = 5 eV": 1.3e-14, "kT = 10 eV": 7e-14}, "agreement": "Its first level, at 10.86 eV, is 2% above ωB97M-V's vertical ionisation energy without its spin–orbit shift. Its peak is 12% above that on Hartree–Fock's levels, and its rate at kT = 3 eV is 5% above theirs."}, "in_ωB97M-V": {"dipole_moment_D": 1.93, "mean_polarisability_Å³": 8.28}, "atoms_in_ωB97X-D3(BJ)_Å": "Pd 0.000 0.000 0.000; O 1.641 -0.150 0.603; Cl -2.092 0.191 -0.768", "notes_on_the_results": {"doubts": ["In ωB97M-V, PdOCl⁺ at the neutral's structure is a mixture of spins (⟨S²⟩ is 2.87, against 2.00 for a pure triplet), and no energy is corrected for that."]}, "run_times": ["ωB97X-D3(BJ) relaxations of a neutral species, with its vibrations, and its single points in four functionals and with spin–orbit coupling, and its ions at that structure, its Hartree–Fock orbitals and its dipole in small fields, in PySCF (3 atoms): 534 s on 4 vCPUs (Intel Xeon).", "ωB97X-D3(BJ) single points of a neutral and its cation, with the neutral's Hartree–Fock orbitals and G0W0 levels, in PySCF (3 atoms): 42 s on 4 vCPUs (Intel Xeon)."]}